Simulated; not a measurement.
{"formula": "CaAgFeF6", "space_group": "P4_2nm", "property": "dielectric response", "method": {"name": "r²SCAN+U (U = 2.5 eV on Fe) finite displacements for the vibrations and the Born charges, by forces and Berry phases, and HSE06 perturbation theory for the electronic permittivity, at 0 K, in its magnetic order", "program": "dft", "known_error": "In our tests of this method on magnetic insulators in which HSE06 gave a value, most of them with a U, the electronic permittivity was typically 5% from the measured one (12 crystals, whose mean errors reached 10%), and the static one typically 7% (15, many measured at room temperature, whose mean errors reached 21%)."}, "notes": ["Perturbation theory here doesn't take r²SCAN with spin, so the electronic permittivity is HSE06's, on the same structure.", "The indices and the reflectance, at normal incidence, hold well below the gap and above the vibrations, and the polarisability is by Clausius and Mossotti's relation. A single permittivity is a mean over directions, and the single index and the reflectance follow from the mean electronic permittivity. The principal indices are listed lowest first, and the birefringence is their spread.", "Tensors have x along a and y in the plane of a and b, and a Born tensor is that of the atom at its site's listed position, with a row for each direction of the field. An element's sites are numbered in the structure's order.", "The listed frequencies are harmonic, at Γ and transverse, with each degenerate set given once. Stability away from Γ wasn't calculated.", "The static permittivity is for a cell that keeps its shape, so it leaves out any part from a piezoelectric strain.", "The remaining notes are on the crystal's structure and ground state.", "In our tests on five chlorides and bromides, the gap in r²SCAN with a U was up to 1.5 eV too narrow. We have tested no fluoride, whose gap may be several eV too narrow.", "r²SCAN+U can choose the wrong magnetic order, or give one to a crystal that really has none."], "caution": "Some of these results are doubtful; see the notes after them.", "values": {"static_permittivity": 7.05, "electronic_permittivity": 2.35, "ionic_permittivity": 4.7, "refractive_index": 1.53, "principal_refractive_indices": [1.528, 1.528, 1.548], "birefringence": 0.021, "reflectance_below_the_gap": 0.044, "electronic_polarisability_Å3_per_formula_unit": 9.83, "static_permittivity_tensor": [[7.43, 0, 0], [0, 7.43, 0], [0, 0, 6.31]], "electronic_permittivity_tensor": [[2.33, 0, 0], [0, 2.33, 0], [0, 0, 2.4]], "born_charges_e": [{"site": "Ag", "mean": 1.31, "tensor": [[1.27, -0.11, 0], [-0.11, 1.27, 0], [0, 0, 1.39]]}, {"site": "Ca", "mean": 2.49, "tensor": [[2.41, -0.14, 0], [-0.14, 2.41, 0], [0, 0, 2.65]]}, {"site": "Fe", "mean": 3.42, "tensor": [[3.38, -0.2, 0], [-0.2, 3.38, 0], [0, 0, 3.5]]}, {"site": "F1", "mean": -1.17, "tensor": [[-1.05, -0.4, 0.27], [-0.4, -1.05, 0.27], [0.15, 0.15, -1.42]]}, {"site": "F2", "mean": -1.23, "tensor": [[-1.15, -0.46, -0.22], [-0.46, -1.15, -0.22], [-0.27, -0.27, -1.4]]}, {"site": "F3", "mean": -1.2, "tensor": [[-1.33, -0.67, 0.1], [-0.67, -1.33, 0.1], [0.04, 0.04, -0.95]]}], "infrared_active_frequencies_cm-1": [34, 58, 99, 115, 131, 160, 175, 206, 244, 248, 262, 268, 275, 296, 301, 344, 372, 377, 433, 445, 455, 525], "permittivity_that_each_adds": [0.0, 0.21, 1.0, 0.3, 0.17, 0.0, 0.46, 0.1, 0.32, 0.13, 0.06, 0.34, 0.31, 0.01, 0.02, 0.28, 0.01, 0.0, 0.49, 0.32, 0.16, 0.01], "other_optical_frequencies_cm-1": [23, 50, 77, 126, 143, 165, 197, 240, 245, 265, 333, 378, 392, 508, 550], "highest_polar_longitudinal_frequency_cm-1": 559}, "structure": {"cell": {"a": 5.105, "c": 10.158}, "sites": [["Ag", "2a", 0, 0, 0], ["Ca", "2a", 0, 0, 0.3273], ["Fe", "2a", 0, 0, 0.6643], ["F", "4c", 0.1744, 0.1744, 0.5167], ["F", "4c", 0.1922, 0.1922, 0.799], ["F", "4c", 0.2317, 0.2317, 0.1763]], "relaxed_in": "r²SCAN+U (U = 2.5 eV on Fe)", "starting_structure": "a calculated one from the Alexandria database"}, "ground_state": {"method": "r²SCAN+U", "program": "dft", "energy_above_hull_meV_per_atom": 40, "magnetic_order": "antiferromagnetic"}, "notes_on_the_results": {"notes": ["Of the 4.70 that the ions add to the mean permittivity, 1.00 comes from the vibration at 99 cm⁻¹ (kinetic energy 53% Ag and 35% F), 0.49 from that at 433 cm⁻¹ (73% F and 26% Fe) and 0.46 from that at 175 cm⁻¹ (67% F and 27% Ca). The lowest vibration that adds 0.1 or more is at 58 cm⁻¹ (52% F, 27% Fe and 18% Ca), and adds 0.21. The polar vibrations' mean frequency, weighted by what each adds and taken over inverse squares, is 140 cm⁻¹.", "The lowest optical vibration's kinetic energy is 100% F, and the highest one's 79% F and 16% Fe.", "The lowest vibration at Γ, at 23 cm⁻¹, is too near zero to tell whether the crystal would distort.", "For comparison, the crystal was relaxed again and calculated wholly in PBEsol, with a U of 3.5 eV on Fe. Its volume there is 0.7% smaller. Its gap on the k-mesh is then 1.49 eV. That gives a mean electronic permittivity of 2.99 and a static one of 8.22, with the lowest vibration at 38 cm⁻¹. That relaxation, and any run in PBEsol with phonons or Berry phases, count in this record's times, but not in its values."]}, "run_times": {"this_property": ["r²SCAN+U finite-difference Γ-point phonons with their ground state (36 atoms, 32 k-points, spin-polarised): 10 min on 16 vCPUs (Intel Xeon).", "r²SCAN+U single point with Berry-phase polarisation, 22 runs (36 atoms, 4×4×4 k-mesh, spin-polarised): 31 s to 2.5 min each on 16 vCPUs (Intel Xeon), summing to 25 min.", "HSE06 single point (36 atoms, 9 k-points, spin-polarised): 91 s on 16 vCPUs (Intel Xeon).", "HSE06 DFPT permittivity and Born charges with their ground state (36 atoms, 9 k-points, further k-points of its own for the field's response, spin-polarised): 9.6 min on 32 vCPUs (Intel Xeon).", "PBEsol+U single point (36 atoms, 32 k-points, spin-polarised): 26 s on 4 vCPUs (AMD EPYC).", "PBEsol+U single point (36 atoms, 75 k-points, spin-polarised): 22 s on 16 vCPUs (AMD EPYC).", "PBEsol+U relaxation (36 atoms, 32 k-points, spin-polarised, 5 steps): 16 s on 16 vCPUs (Intel Xeon).", "PBEsol+U single point with band energies, 2 runs (36 atoms, 75 k-points, spin-polarised): 44 s (bands at 24 k-points) and 47 s (bands at 30 k-points) on 16 vCPUs (AMD EPYC).", "PBEsol+U DFPT Γ-point phonons, permittivity and Born charges with their ground state (36 atoms, 75 k-points, further k-points of its own for the field's response, spin-polarised): 10 min on 16 vCPUs (Intel Xeon).", "Together these used 18 vCPU-hours."]}}